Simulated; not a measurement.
{"fragment": "CH3C(O)CHC(CH2)O", "formula": "C5H6O2", "covered_by": "Si*, 25 in the cell, or 15.7 a nm²", "face": "Ru(0001)", "about": "Part of a network of reactions for the thermal atomic layer deposition of Ru on itself. The slab was cut from the crystal at rev-vdW-DF2's lattice (a = 2.711, c = 4.276 Å), and is 6.4 Å thick, with its lowest 50% of atoms held. In rev-vdW-DF2's tests of this slab with Cl, CO and an adatom, a finer k-mesh than the energies' moved an energy of adsorption by up to 0.01 eV (0.5%), a wider cell (where the site was the same) by 0.01 eV (0.6%), and more held layers by 0.07 eV (3.3%), where the percentages are of those energies' mean size.", "method": "Plane-wave PAW DFT in our DFT code. rev-vdW-DF2 made the structures and vibrations, from starts that learned potentials proposed, and r²SCAN+rVV10, optB88-vdW and RPBE are single points on those structures. optB88-vdW is close kin to rev-vdW-DF2, so their agreement shows little. RPBE has no dispersion, so it binds large fragments too weakly, to the slab and to each other. A star marks what is adsorbed. Energies are electronic, with no zero-point energy unless they say so. PET-MAD ran with D3 dispersion. The slab is Ru100, with its lowest 50 atoms held, in a cell of 1.59 nm² by 25 Å, with a dipole correction. Its k-mesh is 2×2 shifted for structures and 3×3 shifted for energies, which are extrapolated from a Gaussian smearing of 0.2 eV. Each energy had a search for lower electronic states. rev-vdW-DF2's also tested for a magnet, and the other methods have spin only where it found one. In a bond or a structure the slab's atoms are marked (s) and the layer's (l), and z is from the slab's highest atom under the layer alone. Atoms count as bonded within 1.22 times the sum of their covalent radii plus 0.1 Å, and hollows of different stacking aren't told apart. Wavenumbers are with the slab held still, so by the reduced mass the stretch of a bond to one of its atoms is too low, by up to about half where that atom is much the lighter. The layer is held still too, so the stretch of a heavy atom's bond to one of its light atoms can be several times too low. The layer serves as the surface. Its atoms stay near their places in the lowest arrangement found in which all touch the slab, and none of the slab's moves by over about 1.8 Å. Each energy is taken against that layer alone. Whatever the equation names is added to the whole layer. Whether such a layer would form, or last at a process's temperature, isn't tested here.", "the_layer_alone_in_rev-vdW-DF2": {"copies_by_their_bonds": {"Si to 3 Ru": 23, "no bond to the slab": 2}, "contacts_of_bonding_length_between_copies": {"Si–Si": 59}}, "known_errors": ["Against 9 binding energies of H, O and small molecules on Ru, Rh and Ir, derived from measurements, the mean absolute error was 0.33 eV (29% of the mean size) in rev-vdW-DF2, 0.49 (43%) in r²SCAN+rVV10, 0.33 (29%) in optB88-vdW and 0.29 (25%) in RPBE. In rev-vdW-DF2, all of them were too strong. RPBE's error is mostly that of NH₃ and two alkanes, which it binds too weakly or not at all. In rev-vdW-DF2, 7 differences between them of over 0.2 eV (0.61 on average) were 25% off, and 100% had the right sign. So rev-vdW-DF2 missed our pass mark (0.2 eV and 25%, with differences under 50% off and 85% right in sign). Trends between faces are barely tested. No measured case had a halogen, a precursor or a large ligand, or was on Mo or a compound.", "That check is of clean faces. Among spectators only two values were checked, water's binding among O on Ru and CO's barrier to burning among O on Rh (with 0.44 of a layer, against the measured 0.5), and the mean absolute error was 0.18 eV (20% of the mean size) in rev-vdW-DF2, 0.33 (37%) in r²SCAN+rVV10, 0.18 (21%) in optB88-vdW and 0.27 (30%) in RPBE. These are too few for a pass.", "A lower arrangement may exist. A fragment that is no step's reactant has seldom had such a start.", "Of 161 random states and tops on covered faces, a search twice as long from another seed found one lower by over 0.1 eV for 29 (18%), by 1.12 eV at most, and only a higher one for 25. It found one for 1 of the 2 that had none.", "In 14 random cases with no spin in the narrower cells, VASP's r²SCAN+rVV10 gave the saddles' heights over their two ends within 0.008 eV of this program's on average (1.0% of their mean size), and 0.04 eV at worst."], "search": "The learned potential PET-MAD relaxed 112 starts, and then 96 changes to the lowest. Another learned potential relaxed the lowest again, with more starts. DFT relaxed 3 of the proposed structures.", "reaction": "5 CH4(g) + 2 H2O(g) → CH3C(O)CHC(CH2)O* + 9 H2(g)", "its_energy_eV": {"covered": {"rev-vdW-DF2": 3.25, "r²SCAN+rVV10": 3.33, "optB88-vdW": 3.17, "RPBE": 5.7, "range": "2.53 eV, 66% of their mean size (0.16 eV without RPBE)", "signs": "agree"}, "clean": {"rev-vdW-DF2": 3.63, "r²SCAN+rVV10": 3.92, "optB88-vdW": 3.6, "RPBE": 6.33}}, "rise_from_the_clean_face_eV": {"rev-vdW-DF2": -0.38, "r²SCAN+rVV10": -0.59, "optB88-vdW": -0.42, "RPBE": -0.62, "range": "0.24 eV, 48% of their mean size (0.21 eV without RPBE)", "signs": "agree"}, "in_rev-vdW-DF2": {"bonded": "C to 1 Si (×3); O to 1 Si (×2)", "bonded_on_the_clean_face": "C to 1 Ru (×2); O to 1 Ru (×2)", "bonds_to_the_slab_Å": {"C1–Si(l)": [2.07], "O5–Si(l)": [1.72], "C6–Si(l)": [2.02], "C8–Si(l)": [2.0], "O13–Si(l)": [1.68]}, "own_bonds_Å": {"C1–C4": 1.44, "C4–O5": 1.34, "C4–C6": 1.44, "C6–C8": 1.54, "C8–C9": 1.52, "C8–O13": 1.46}, "bader_charge_e": -2.8, "bader_charges_e": {"C1": -0.46, "C4": 0.58, "O5": -1.35, "C6": -0.47, "C8": -0.1, "C9": 0.03, "O13": -1.29}, "work_function_eV": {"the_layer_alone": 5.03, "with_it": 4.54}, "structure_Å": "C1 0.00 0.00 3.70; H2 -0.05 1.00 4.14; H3 -0.78 -0.67 4.09; C4 1.33 -0.55 3.64; O5 2.31 0.29 3.31; C6 1.61 -1.96 3.47; H7 0.98 -2.62 4.08; C8 3.06 -2.48 3.39; C9 3.86 -2.24 4.65; H10 4.00 -1.17 4.82; H11 3.33 -2.68 5.52; H12 4.84 -2.72 4.57; O13 2.93 -3.92 3.19; Si(l) -0.49 0.35 1.72; Si(l) 2.53 0.66 1.64; Si(l) 0.95 -2.16 1.57; Si(l) 3.96 -1.96 1.68; Si(l) 2.66 -4.40 1.60"}, "notes": ["Some of the clean face's values are from a cell of another width."], "run_times": ["a search for a fragment's layers with the learned potential PET-MAD (137 atoms): 3,958 s on 16 vCPUs (AMD EPYC).", "anneals by molecular dynamics, and relaxations with a learned potential, and not DFT, 3 runs (125 to 129 atoms): 94 to 144 s each on one shared H100.", "relaxations with a learned potential, and not DFT, 4 runs (125 to 138 atoms): 2 to 48 s each on one shared H100.", "rev-vdW-DF2 relaxation of a slab in our DFT code, 21 runs (125 to 138 atoms): 85 to 1,131 s each on 16 vCPUs (AMD EPYC, Intel Xeon).", "rev-vdW-DF2 single point on a slab in our DFT code, with a search for lower electronic states, 4 runs (125 to 138 atoms): 58 to 2,679 s each on 16 vCPUs (AMD EPYC, Intel Xeon).", "a search for a fragment's poses with the learned potential PET-MAD (138 atoms): 1,624 s on 16 vCPUs (Intel Xeon).", "a run of our DFT code that needed more memory (125 atoms): 2,916 s on 16 vCPUs (Intel Xeon).", "rev-vdW-DF2 single point on a slab in our DFT code, with a search for lower electronic states (125 atoms): 1,242 s on 32 vCPUs (Intel Xeon).", "r²SCAN+rVV10 single point on a slab in our DFT code, with a search for lower electronic states, 2 runs (125 to 138 atoms): 462 to 596 s each on 16 vCPUs (Intel Xeon).", "optB88-vdW single point on a slab in our DFT code, with a search for lower electronic states, 2 runs (125 to 138 atoms): 197 to 205 s each on 16 vCPUs (Intel Xeon).", "RPBE single point on a slab in our DFT code, with a search for lower electronic states, 2 runs (125 to 138 atoms): 124 to 235 s each on 16 vCPUs (AMD EPYC, Intel Xeon).", "rev-vdW-DF2 force constants of an adsorbate by finite differences in our DFT code, 3 runs (138 atoms): 1,453 to 3,805 s each on 16 vCPUs (Intel Xeon)."]}